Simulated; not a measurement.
{"formula": "Au(SeO3)Cl", "space_group": "P-1", "property": "point defect", "of": {"defect": "S on Cl's site", "site": ["Cl", "2i", 0.2719, 0.1992, 0.432]}, "method": {"name": "DD-RSH-CAM supercell at one k-point, with the atoms held where r²SCAN+rVV10 left them after a search in PBEsol, and corrected for its size", "program": "VASP 6.6.1, with our DFT code for the band gap and the permittivities, and pydefect 0.10.1 for the correction", "known_error": "Four deep acceptors' levels were 0.4 to 1.2 eV deeper than measured."}, "notes": ["Charges from +1 to −1 were calculated, in a supercell of 72 atoms whose images lie 10.8 Å apart. There, at one mean-value k-point, away from Γ, VASP relaxed eleven defect structures with PBEsol, and then, with r²SCAN+rVV10, the best at each charge that the defect held. A relaxation stops, often at its first step in the second functional, once it is predicted to gain under 4 meV more in the first or 8 meV in the second, and that gain is counted. One that runs out of steps may have up to 50 meV left. The size correction (after Kumagai and Oba) uses a static permittivity of 4.0 to 8.3 by axis. Of two sites it is on the one that is lowest at a charge of −1, by 0.20 eV in PBEsol. Its other charges were started only there, and on another site its levels may differ.", "VASP then ran DD-RSH-CAM on three of the defect's structures and on the perfect cell, with the atoms held. Those are the states that were stable in r²SCAN or might become so, and the hybrid hasn't tested any other charge. The valence-band top is the perfect cell's highest level, moved by r²SCAN's step from its k-point to the true top, and the gap of 3.9 eV is DD-RSH-CAM's by our DFT code. These values leave out spin–orbit coupling, which hardly changes the ground state's gap. DD-RSH-CAM's share of exact exchange falls from 100% at short range to 22% at long range, which is the inverse of the crystal's electronic permittivity, and is half way between at 0.4 Å. Where a band edge is made of d levels whose shell isn't full, DD-RSH-CAM's gap can be far too wide: by 1 to 3 eV in the monoxides from MnO to NiO (Liu et al., 2020, J. Phys.: Condens. Matter 32, 015502). In our tests it is 0.7 eV too wide in TiO₂, whose shell is empty, and in LiCoO₂, whose cobalt has no moment, it is 6.5 eV where HSE06 gives 4.2.", "Only the nearest neighbours are listed, so longer bonds may be left out.", "The remaining notes are on the crystal's structure and ground state.", "In our tests on compounds of Rh, Ir, Pd, Pt or Au with oxygen or a halogen, the gap in r²SCAN+rVV10 was typically 30 to 50% narrower than HSE06's, which may itself be too wide."], "caution": "Some of these results are doubtful; see the notes after them.", "structure": {"cell": {"a": 4.171, "b": 9.725, "c": 10.543, "alpha": 80.25, "beta": 87.65, "gamma": 86.92}, "sites": [["Au", "1a", 0, 0, 0], ["Au", "1b", 0, 0, 0.5], ["Au", "2i", 0.003, 0.5801, 0.1864], ["Se", "2i", 0.2212, 0.7134, 0.8982], ["Se", "2i", 0.3072, 0.1337, 0.7263], ["Cl", "2i", 0.2719, 0.1992, 0.432], ["Cl", "2i", 0.357, 0.497, 0.654], ["O", "2i", 0.0288, 0.7628, 0.2457], ["O", "2i", 0.0864, 0.0043, 0.6831], ["O", "2i", 0.0695, 0.3982, 0.1261], ["O", "2i", 0.0886, 0.1706, 0.0699], ["O", "2i", 0.3447, 0.6468, 0.0502], ["O", "2i", 0.3766, 0.0459, 0.8788]], "relaxed_in": "r²SCAN+rVV10", "starting_structure": "a measured one from the Crystallography Open Database"}, "values": {"host_band_gap_eV": 3.94, "stable_charges": [1, 0, -1], "transition_levels": [{"charges": "+1/0", "above_valence_band_eV": 1.87, "below_conduction_band_eV": 2.06}, {"charges": "0/-1", "above_valence_band_eV": 3.39, "below_conduction_band_eV": 0.55}]}, "ground_state": {"method": "r²SCAN+rVV10", "program": "our DFT code", "energy_above_hull_meV_per_atom": 0, "magnetic_order": "none"}, "notes_on_the_results": {"notes": ["As the Fermi level rises through the gap, the defect's charge goes from +1 to 0, then −1. (+1/0) lies 1.87 eV above the valence-band top and 2.06 eV below the conduction-band bottom. (0/−1) lies 3.39 eV above the valence-band top and 0.55 eV below the conduction-band bottom.", "Counting from the valence-band top, the study from r²SCAN+rVV10's energies, in HSE06's gap of 2.8 eV, has (+1/0) at 1.06 eV; (0/−1) at 2.41 eV. That puts (+1/0) 1.69 eV and (0/−1) 0.35 eV below HSE06's conduction-band bottom.", "At a charge of −1, it has 1 Au at 2.28 Å and 1 Se at 2.57 Å, where Cl had 1 Au at 2.29 Å, and lies 0.4 Å off the site. At a charge of 0, with one unpaired electron and 87% of the atoms' spin on one S, it has 1 Au at 2.28 Å, where Cl had 1 Au at 2.29 Å. At a charge of +1, it has 1 Cl at 2.08 Å and 1 Au at 2.35 Å, where Cl had 1 Au at 2.29 Å, and lies 0.4 Å off the site, and one Cl atom has moved 1.4 Å towards the defect's site.", "At a charge of +1 at least one starting structure didn't settle, or rearranged the whole cell, and is left out."]}, "run_times": {"this_property": ["Our DFT code, r²SCAN DFPT permittivity and Born charges with their ground state (24 atoms, 40 k-points, further k-points of its own for the field's response): 2.5 min on 16 vCPUs (Intel Xeon).", "Our DFT code, RPA@r²SCAN dielectric matrix at one q-point with its ground state (24 atoms, 2 k-points, 1,755 empty bands, 150 eV screening cutoff): 42 s on 16 vCPUs (AMD EPYC).", "Our DFT code, DD-RSH-CAM single point (24 atoms, 24 k-points): 4.8 min on 16 vCPUs (Intel Xeon).", "Our DFT code, DD-RSH-CAM's screened stand-in single point with band energies (24 atoms, 24 k-points, bands at 1 k-point): 7.4 min on 16 vCPUs (AMD EPYC).", "Our DFT code, r²SCAN single point (24 atoms, 24 k-points): 25 s on 4 vCPUs (AMD EPYC).", "Our DFT code, r²SCAN single point (24 atoms, 96 k-points): 20 s on 16 vCPUs (AMD EPYC).", "Our DFT code, r²SCAN single point with band energies, 3 runs (24 atoms, 24 k-points): from 13 s (bands at 30 k-points) to 21 s (bands at 109 k-points) on 16 vCPUs (AMD EPYC), summing to 54 s.", "Our DFT code, HSE06 single point with band energies (24 atoms, 24 k-points, bands at 1 k-point): 4.6 min on 16 vCPUs (Intel Xeon).", "Our DFT code, r²SCAN single point with band energies (24 atoms, 56 k-points, bands at 4 k-points): 14 s on 16 vCPUs (Intel Xeon).", "Our DFT code, r²SCAN DFPT Γ-point phonons, permittivity and Born charges with their ground state (24 atoms, 40 k-points, further k-points of its own for the field's response): 4.0 min on 16 vCPUs (Intel Xeon).", "pydefect, finite-size charge corrections, 12 runs: 2 to 3 s each on 4 vCPUs, summing to 29 s.", "Its runs, timed or not, include those on the perfect crystal, and the semilocal search for the defect's structures."]}}